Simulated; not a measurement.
{"formula": "C22H18", "space_group": "P-1", "property": "relaxed structure and formation energy", "method": {"name": "r²SCAN+rVV10", "program": "dft", "known_error": "On molecular and organic crystals with hydrogen in our tests, none with a Hubbard U, it put 14 formation energies 0.1 eV per atom below their measured enthalpies, and made volumes 5% too small, on average. Its competing phases and elements may have used any of our builds. Put on one zero, their energies agreed within 0.13 meV per atom in nine of ten, but about one magnetic run in fifty ended in another state."}, "notes": ["The hull is built from a list of measured and predicted phases of these elements, in the same method. Most of those were relaxed by a learned potential and then loosely by DFT, which in a few left the potential's cell as it was.", "The formation energy leaves out zero-point energy, which matters with so much hydrogen.", "The cohesive energy is relative to free atoms, and not to free molecules.", "An organic compound can lie far above the hull and still keep, since its bonds change only over high barriers.", "The groups are judged by their atoms' distances, and leave out bonds to metals.", "A label such as C1 counts that element's sites, in the structure's order.", "The formation energy is relative to graphite and H₂ molecules.", "Our list of phases has no other structure of this formula, so none was compared.", "In a crystal of molecules, the gap in r²SCAN+rVV10 was typically 35 to 45% narrower than by G₀W₀ in our tests."], "values": {"formation_energy_eV_per_atom": 0.058, "energy_above_hull_meV_per_atom": 203, "cohesive_energy_eV_per_atom": 5.23, "band_gap_eV": 3.22, "gap_is_direct": false, "least_direct_gap_eV": 3.33, "density_g_per_cm3": 1.32, "volume_Å3_per_atom": 8.86, "magnetic_order": "none", "covalent_groups_of_non_metals_per_formula_unit": {"C22H18": 1}, "dimensions_of_bonding": 0, "is_polar": false, "nearest_neighbours_Å": {"C–H": 1.08, "C–C": 1.34}, "neighbours": {"C1, C2, C3, C4, C5, C7, C8, C9, C11, C12, C13, C20 and C22": "1 H at 1.08 to 1.09 Å and 2 C at 1.34 to 1.46 Å (C–C–C 119 to 127°)", "C6, C10, C15 and C18": "3 C at 1.35 to 1.52 Å", "C14, C16, C19 and C21": "1 H at 1.08 to 1.09 Å and 3 C at 1.46 to 1.54 Å", "C17": "1 H at 1.09 Å and 2 C at 1.34 and 1.51 Å (C–C–C 124°)", "H1, H2, H3, H4, H5, H6, H7, H8, H9, H10, H11, H12, H13, H14, H15, H16, H17 and H18": "1 C at 1.08 to 1.09 Å"}, "lowest_mixture_of_other_formulas": [{"formula": "CH4", "space_group": "I-43m", "share_of_atoms": 0.562, "formation_energy_eV_per_atom": -0.258, "structure_is_from": "the Materials Project"}, {"formula": "C", "share_of_atoms": 0.438}], "energy_above_that_mixture_meV_per_atom": 203}, "measured": ["Measured at 150 K: a = 5.997 Å, b = 10.097 Å, c = 13.140 Å, α = 108.78°, β = 90.71° and γ = 96.92° (Patel et al., Journal of the American Chemical Society, 2020; COD 4134181). The relaxed volume is 5.1% smaller. In the measured cell, the relaxed fractional coordinates put every atom but H within 0.12 Å of its measured place, and every H within 0.25 Å. A measured place of H is often rough, above all where it was found with X-rays, which hardly see H and put it too near the atom that it is bonded to.", "Measured: volume 9.33 Å³/atom (150 K, diffraction)."], "structure": {"cell": {"a": 5.899, "b": 9.892, "c": 12.953, "alpha": 109.19, "beta": 90.19, "gamma": 96.38}, "sites": [["C", "2i", 0.0351, 0.211, 0.0131], ["C", "2i", 0.052, 0.0957, 0.8181], ["C", "2i", 0.0868, 0.5795, 0.2267], ["C", "2i", 0.1144, 0.4935, 0.2908], ["C", "2i", 0.1549, 0.1842, 0.9175], ["C", "2i", 0.1749, 0.9682, 0.1886], ["C", "2i", 0.189, 0.852, 0.9922], ["C", "2i", 0.2303, 0.0367, 0.3878], ["C", "2i", 0.2534, 0.5976, 0.155], ["C", "2i", 0.2835, 0.0622, 0.2942], ["C", "2i", 0.2888, 0.3691, 0.456], ["C", "2i", 0.285, 0.7885, 0.548], ["C", "2i", 0.2926, 0.9406, 0.0913], ["C", "2i", 0.3038, 0.1277, 0.499], ["C", "2i", 0.3095, 0.4226, 0.284], ["C", "2i", 0.3257, 0.2929, 0.5326], ["C", "2i", 0.3198, 0.8005, 0.653], ["C", "2i", 0.3418, 0.3297, 0.3499], ["C", "2i", 0.4485, 0.1921, 0.2948], ["C", "2i", 0.4491, 0.5289, 0.1483], ["C", "2i", 0.4622, 0.7849, 0.469], ["C", "2i", 0.4759, 0.4419, 0.2114], ["H", "2i", -0.0179, 0.4772, 0.345], ["H", "2i", 0.0668, 0.3682, 0.7687], ["H", "2i", 0.1161, 0.2791, 0.0906], ["H", "2i", 0.1164, 0.94, 0.3818], ["H", "2i", 0.1503, 0.0718, 0.745], ["H", "2i", 0.1107, 0.7803, 0.5173], ["H", "2i", 0.1725, 0.8016, 0.7034], ["H", "2i", 0.223, 0.4723, 0.4912], ["H", "2i", 0.2292, 0.6637, 0.1046], ["H", "2i", 0.2388, 0.0856, 0.5619], ["H", "2i", 0.2735, 0.3452, 0.6148], ["H", "2i", 0.2843, 0.8316, 0.9182], ["H", "2i", 0.3314, 0.2302, 0.9207], ["H", "2i", 0.3692, 0.6094, 0.7942], ["H", "2i", 0.4011, 0.7756, 0.3878], ["H", "2i", 0.4182, 0.4579, 0.9066], ["H", "2i", 0.4692, 0.9858, 0.0934], ["H", "2i", 0.4706, 0.1849, 0.2099]], "relaxed_in": "r²SCAN+rVV10", "before_relaxation": {"source": "a measured one from the Crystallography Open Database", "space_group": "P-1", "cell": {"a": 5.997, "b": 10.097, "c": 13.14, "alpha": 108.78, "beta": 90.71, "gamma": 96.92}, "sites": [["C", "2i", 0.0183, 0.2132, 0.0115], ["C", "2i", 0.0485, 0.0938, 0.8225], ["C", "2i", 0.0882, 0.5792, 0.232], ["C", "2i", 0.1152, 0.4914, 0.2926], ["C", "2i", 0.1436, 0.1841, 0.921], ["C", "2i", 0.1755, 0.9693, 0.1876], ["C", "2i", 0.2028, 0.8485, 0.997], ["C", "2i", 0.2265, 0.0391, 0.3844], ["C", "2i", 0.25, 0.6, 0.1625], ["C", "2i", 0.2779, 0.0646, 0.2931], ["C", "2i", 0.2915, 0.3661, 0.4532], ["C", "2i", 0.2946, 0.7908, 0.5526], ["C", "2i", 0.2987, 0.939, 0.0953], ["C", "2i", 0.2998, 0.1277, 0.4948], ["C", "2i", 0.3055, 0.4221, 0.2845], ["C", "2i", 0.3271, 0.2894, 0.5285], ["C", "2i", 0.3304, 0.8004, 0.6548], ["C", "2i", 0.3385, 0.3288, 0.349], ["C", "2i", 0.4401, 0.1939, 0.2936], ["C", "2i", 0.4403, 0.5325, 0.1538], ["C", "2i", 0.4663, 0.7874, 0.4737], ["C", "2i", 0.4674, 0.4441, 0.2138], ["H", "2i", 0.0029, 0.4783, 0.3401], ["H", "2i", 0.0425, 0.3746, 0.7617], ["H", "2i", 0.0835, 0.275, 0.0789], ["H", "2i", 0.1315, 0.9538, 0.3768], ["H", "2i", 0.1366, 0.0745, 0.7611], ["H", "2i", 0.143, 0.7856, 0.5282], ["H", "2i", 0.2042, 0.8038, 0.6982], ["H", "2i", 0.2281, 0.4515, 0.4813], ["H", "2i", 0.2308, 0.6599, 0.1211], ["H", "2i", 0.2366, 0.0891, 0.5512], ["H", "2i", 0.2783, 0.336, 0.6026], ["H", "2i", 0.2898, 0.8288, 0.9353], ["H", "2i", 0.2956, 0.2262, 0.9263], ["H", "2i", 0.4021, 0.6023, 0.7933], ["H", "2i", 0.4052, 0.781, 0.4009], ["H", "2i", 0.4473, 0.4533, 0.8933], ["H", "2i", 0.4506, 0.9811, 0.0998], ["H", "2i", 0.4608, 0.1884, 0.2171]]}}, "notes_on_the_results": {"notes": ["DFT reaches this structure both by itself and after a learned potential has taken the relaxation's first steps. No distortion of lower symmetry was looked for, except any that an order of spins or orbitals brings, so the crystal may be unstable against one.", "Its volume ends 5% smaller than in the measured structure from which it began. The calculation leaves out thermal and zero-point expansion.", "The strongest bonds, judged by their lengths, form separate C₂₂H₁₈ groups, and the shortest contact between those is H–H at 2.18 Å. Between atoms other than H it is C–C at 3.29 Å.", "No moments survive from a start with parallel spins.", "The band gap is indirect, from a point near k = (0, 0.33, −0.22) to a point near k = (0.45, 0.3, −0.39). The least direct gap lies at a point near k = (0.24, 0.18, −0.51). Here k is in the reciprocal axes of the conventional cell."]}, "run_times": {"relaxation_and_ground_state": ["The learned potential PET-MAD, first guess at the structure, which DFT may not use (80 atoms): 80 s on 4 vCPUs (AMD EPYC).", "r²SCAN+rVV10 single point, 2 runs (80 atoms, spin-polarised): 14 s (12 k-points) and 22 s (18 k-points) on 16 vCPUs (Intel Xeon).", "r²SCAN+rVV10 relaxation, 5 runs (80 atoms): from 11 s (12 k-points, 10 steps) to 47 s (72 k-points, 2 steps) on 16 vCPUs, summing to 2.3 min.", "r²SCAN+rVV10 single point with band energies, 2 runs (80 atoms, 24 k-points): 57 s (bands at 89 k-points) and 65 s (bands at 83 k-points) on 16 vCPUs (Intel Xeon).", "Together these used 84 vCPU-minutes."]}}